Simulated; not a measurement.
{"formula": "Sr2Pd4AuSb3", "space_group": "P-4m2", "property": "optical response and colour of a metal", "method": {"name": "r²SCAN", "program": "dft", "known_error": "In our tests on 21 metals, its reflectance near 633 nm missed the measured one by 4 percentage points in the median, but by 19 to 28 in copper, TiN and AuAl₂, and in an earlier test by 38 in VN."}, "notes": ["The spectrum is that of independent particles, without local fields or spin–orbit coupling. The free electrons' damping isn't calculated, but taken as 0.1 eV. The transitions between bands are smeared by 0.1 eV, and their lifetimes, which would smooth peaks and dips, are left out.", "A reflectance is a flat surface's at normal incidence, and the colour is that of its mirror reflection in daylight. They and ε are means over polarisations. The film is free-standing and has that mean ε, and the sunlight is AM1.5G. The sphere is far smaller than the wavelength, and a value for a range is a mean over photon energy. The dip is the lowest clear local minimum from 390 to 750 nm, and its place is only rough.", "The lowest plasmon is taken as the first energy at which ε₁ rises through zero with an ε₂ under 2, or under 5 if that zero is sharp. The strongest peak of energy loss can lie far higher. Over 8 eV ε₁ often grazes zero, so the plasmon can be many eV wide, and another zero could have counted. Its energy hasn't been tested against measurement."], "structure": {"cell": {"a": 4.643, "c": 10.588}, "sites": [["Sr", "2g", 0, 0.5, 0.2534], ["Pd", "1a", 0, 0, 0], ["Pd", "1b", 0.5, 0.5, 0], ["Pd", "2g", 0, 0.5, 0.6278], ["Au", "1c", 0.5, 0.5, 0.5], ["Sb", "1d", 0, 0, 0.5], ["Sb", "2g", 0, 0.5, 0.8731]], "relaxed_in": "r²SCAN", "starting_structure": "a calculated one from the Alexandria database"}, "values": {"unscreened_plasma_energy_of_free_electrons_eV": 4.37, "least_unscreened_plasma_energy_over_polarisations_eV": 3.45, "polarisation_of_plasmon_and_onset": "across c", "lowest_plasmon_eV": 12.37, "interband_onset_eV": null, "reflectance_percent": {"450 nm": 44, "550 nm": 46, "633 nm": 57, "650 nm": 55}, "permittivity_at_633_nm": {"ε1": -5.6, "ε2": 13}, "dip_in_reflectance": {"wavelength_nm": 720, "reflectance_percent": 50}, "interband_ε2": {"0.5 eV": 43, "0.75 eV": 26, "1 eV": 24, "1.25 eV": 15, "1.5 eV": 13, "2 eV": 12, "3 eV": 6.5, "5 eV": 6.3}, "plasmonic_quality_−ε1/ε2_at_633_nm": 0.42, "colour_CIELAB": {"L*": 75, "a*": 6, "b*": 7, "C*": 9}, "sunlight_absorbed_by_an_opaque_piece_percent": 44, "daylight_through_a_10_nm_film_percent": 44, "width_of_hyperbolic_range_eV": 0.0, "absorption_of_a_small_sphere_in_water_um2_per_um3": {"400 to 700 nm": 28, "700 to 1350 nm": 8.7}, "mean_interband_ε2_from_800_to_2500_nm": 23}, "ground_state": {"method": "r²SCAN", "program": "dft", "energy_above_hull_meV_per_atom": 13, "magnetic_order": "none"}, "notes_on_the_results": {"notes": ["The free electrons' plasma energy is 4.37 eV (4.8 across c and 3.5 along c). The plasmon is given for light polarised across c, where the crystal conducts best. That polarisation's ε₁ first rises through zero at 1.75 eV, but with an ε₂ of 12 that is too damped to count as a plasmon. The lowest zero that is sharp, or has little loss, is the plasmon at 12.37 eV.", "For light polarised across c, the ε₂ of the transitions between bands is already over 1 at 0.3 eV, the lowest energy that is looked at, so no onset is given. A clear window, in which it stays under 1 just above the plasmon, is looked for only where the plasmon lies under 5 eV.", "At 633 nm, by axis, ε is −2.8 + 13i across c and −11 + 15i along c. Depending on the polarisation, it reflects 51% across c and 67% along c, a contrast of 16 points.", "Between 0.5 and 5 eV, a small sphere of it in water absorbs with its most prominent peak at 2.87 eV, where its cross-section for each volume is 42 μm² per μm³ and ε is −1.3 + 3.5i for the polarisation that absorbs most. By 5 eV that cross-section has risen further, to 54. The sphere's plasmon needs ε₁ near −3.5 and a small ε₂.", "From 2.21 eV to 2.68 eV, ε₁ is negative for one polarisation and positive for another, and that is the widest of several such stretches. But to count as hyperbolic it has to be larger in size than ε₂ in both, and no such range is 0.05 eV wide. Within that stretch it comes nearest at 2.40 eV, where ε is 2.5 + 9.7i across c and −4.7 + 5.0i along c."]}, "run_times": {"this_property": ["r²SCAN single point with independent-particle optics (10 atoms, 256 k-points, 128-point k-mesh for the optics, 176 bands, k·p interpolation between the k-points): 2.9 min on 4 vCPUs (AMD EPYC)."]}}